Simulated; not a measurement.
{"formula": "Sc2Se", "space_group": "Pnma", "property": "electric field gradients and quadrupole couplings", "method": {"name": "r²SCAN", "program": "dft", "known_error": "In our tests on 74 crystals, none a known magnet or with a U, 83 quadrupole couplings lay typically 10% from the measured ones, but small ones can be far off, and in four salts with nearly degenerate d orbitals Fe's Mössbauer splittings were mostly 1.6 to 3 times too large."}, "notes": ["The gradients are for atoms at rest. Vzz is the tensor's principal value of largest size. A coupling is the size of eQVzz/h, for the isotope's tabulated quadrupole moment Q (Stone, IAEA, INDC(NDS)-0833, 2021). A site's number counts its element's sites in the structure's order.", "The gradients are those of the magnetic state, whose order, uneven filling of the orbitals or slight distortion can give a site a gradient or an asymmetry that the structure's symmetry forbids. Where it makes a site's atoms differ, the largest is given. An NQR line leaves out the hyperfine field of that order, which would split it."], "caution": "Some of these results are doubtful; see the notes after them.", "structure": {"cell": {"a": 19.612, "b": 3.682, "c": 10.243}, "sites": [["Sc", "4c", 0.0149, 0.25, 0.1134], ["Sc", "4c", 0.1112, 0.25, 0.8435], ["Sc", "4c", 0.1604, 0.25, 0.5409], ["Sc", "4c", 0.2632, 0.25, 0.2711], ["Sc", "4c", 0.3535, 0.25, 0.5846], ["Sc", "4c", 0.4673, 0.25, 0.8836], ["Se", "4c", 0.1241, 0.25, 0.2864], ["Se", "4c", 0.2388, 0.25, 0.9833], ["Se", "4c", 0.4299, 0.25, 0.1456]], "relaxed_in": "r²SCAN", "starting_structure": "a guess, made by putting other elements into another crystal's structure, and relaxing or resizing it with learned potentials"}, "values": {"sites": {"Sc1": {"Vzz_1e21_V_per_m2": -2.42, "asymmetry": 0.58, "Vzz_axis": "along b", "isotope": "45Sc", "quadrupole_coupling_size_MHz": 12.9, "highest_NQR_line_MHz": 2.66}, "Sc2": {"Vzz_1e21_V_per_m2": 2.58, "asymmetry": 0.86, "Vzz_axis": "towards a neighbouring Se", "isotope": "45Sc", "quadrupole_coupling_size_MHz": 13.7, "highest_NQR_line_MHz": 2.71}, "Sc3": {"Vzz_1e21_V_per_m2": -2.56, "asymmetry": 0.84, "Vzz_axis": "towards a neighbouring Se", "isotope": "45Sc", "quadrupole_coupling_size_MHz": 13.6, "highest_NQR_line_MHz": 2.7}, "Sc4": {"Vzz_1e21_V_per_m2": -1.26, "asymmetry": 0.39, "Vzz_axis": "along b", "isotope": "45Sc", "quadrupole_coupling_size_MHz": 6.7, "highest_NQR_line_MHz": 1.41}, "Sc5": {"Vzz_1e21_V_per_m2": -1.55, "asymmetry": 0.69, "Vzz_axis": "at 77° to its shortest bond (to Se)", "isotope": "45Sc", "quadrupole_coupling_size_MHz": 8.24, "highest_NQR_line_MHz": 1.68}, "Sc6": {"Vzz_1e21_V_per_m2": -1.98, "asymmetry": 0.14, "Vzz_axis": "at 88° to its shortest bond (to Se)", "isotope": "45Sc", "quadrupole_coupling_size_MHz": 10.5, "highest_NQR_line_MHz": 2.25}, "Se1": {"Vzz_1e21_V_per_m2": -2.97, "asymmetry": 0.83}, "Se2": {"Vzz_1e21_V_per_m2": 6.09, "asymmetry": 0.11}, "Se3": {"Vzz_1e21_V_per_m2": -6.07, "asymmetry": 0.38}}}, "ground_state": {"method": "r²SCAN", "program": "dft", "energy_above_hull_meV_per_atom": 25, "magnetic_order": "ferromagnetic", "kind_of_order_is_decided_in_this_method": false}, "notes_on_the_results": {"notes": ["At Se1, Se2 and Se3, a coarser mesh of k-points may change the gradient by up to a quarter, or by 0.04 × 10²¹ V/m² where it is small.", "Where the asymmetry is near 1, Vzz's sign and axis say little.", "The remaining notes are on the crystal's structure and ground state.", "The magnetic order is undecided, since the lowest states are too close to rank with confidence. DFT often gives a metal weak moments that the real one lacks, so this one's may not be real."]}, "run_times": {"this_property": ["r²SCAN single point with electric field gradients, 2 runs (36 atoms, spin-polarised): 3.0 min (84 k-points) and 3.2 min (144 k-points) on 16 vCPUs (AMD EPYC)."]}}